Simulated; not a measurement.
{"formula": "Pd3Au2Sb2", "space_group": "C2/m", "property": "plasma frequency and Fermi velocity", "method": {"name": "r²SCAN", "program": "The DFT code and BoltzTraP2 26.3.1", "known_error": "In our tests on 28 metals, its plasma frequencies missed the measured ones by 13% in the median and were mostly too high, most of all in the magnets Fe and FeSn, at 1.7 and 2.6 times the measured."}, "notes": ["BoltzTraP2 interpolated the bands from 841 irreducible k-points. The sums over the Fermi surface are at 300 K, without spin–orbit coupling. The plasma frequency is Drude's, unscreened. All electrons are taken to have one mean free path λ, which isn't calculated. Correlations that make electrons heavier are left out."], "structure": {"cell": {"a": 8.37, "b": 4.408, "c": 7.254, "beta": 107.59}, "sites": [["Pd", "2a", 0, 0, 0], ["Pd", "4i", 0.2718, 0, 0.8266], ["Au", "4i", 0.1402, 0, 0.4167], ["Sb", "4i", 0.4181, 0, 0.2164]], "relaxed_in": "r²SCAN", "starting_structure": "a calculated one from the Alexandria database"}, "values": {"plasma_frequency_eV": 5.36, "rms_fermi_velocity_1e5_m_per_s": 9.34, "resistivity_times_mean_free_path_1e-16_ohm_m2": 16.5, "lowest_plasma_frequency_eV": 3.54, "highest_plasma_frequency_eV": 6.18, "resistivity_times_mean_free_path_along_best_axis_1e-16_ohm_m2": 12.8, "resistivity_times_mean_free_path_along_worst_axis_1e-16_ohm_m2": 36.8}, "ground_state": {"method": "r²SCAN", "program": "dft", "energy_above_hull_meV_per_atom": 84, "magnetic_order": "none"}, "notes_on_the_results": {"notes": ["The plasma frequency is 6.18 eV along b, 5.96 at 2° from a and 3.54 at 2° from the normal to the ab plane, with a root mean square of 5.36. On their own k-mesh, these sums have 0.23 states per eV and atom at the Fermi level.", "The resistivity times λ is 12.8 × 10⁻¹⁶ Ω m² along b, 13.1 along a and 36.8 normal to the ab plane, with a harmonic mean of 16.5.", "The remaining notes are on the crystal's structure and ground state.", "The crystal's relaxation began in space group P-1 with 7 atoms in the primitive cell, and ended within 0.03 Å of the higher symmetry of space group C2/m."]}, "run_times": {"this_property": ["r²SCAN single point with band energies, 3 runs (7 atoms, 420 k-points): from 16 s (bands at 324 k-points) to 17 s (bands at 320 k-points) on 16 vCPUs (AMD EPYC), summing to 49 s.", "BoltzTraP2, band interpolation and Boltzmann transport, 2 runs (7 atoms, 4 bands): 10 s (841 irreducible k-points) and 11 s (324 irreducible k-points) on 4 vCPUs (Intel Xeon).", "Together these used 14 vCPU-minutes."]}}